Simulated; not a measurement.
{"formula": "CaCe2PuN4", "space_group": "Imma", "property": "relaxed structure and formation energy", "method": {"name": "r²SCAN", "program": "dft", "known_error": "On compounds of Pa to Cm in our tests, with or without rVV10, it missed over 50 measured formation enthalpies by 0.07 to 0.08 eV per atom and 147 volumes by 2.2% on average."}, "notes": ["A learned potential took the relaxation's first steps, and DFT finished it. No distortion of lower symmetry was looked for, except any that an order of spins or orbitals brings, so the crystal may be unstable against one.", "The hull is built from a list of measured and predicted phases of these elements, in the same method. Most of those were relaxed by a learned potential and then loosely by DFT, which in a few left the potential's cell as it was.", "In our tests the cohesive energies of Th to Cm missed by up to 1 eV per atom.", "The density takes Pu's mass number as 244.", "The states at the Fermi level are averaged over about 0.1 eV.", "A label such as Ce1 counts that element's sites, in the structure's order.", "The formation energy is relative to fcc Ca, fcc Ce, distorted δ-Pu (not its usual form, antiferromagnetic in r²SCAN, unlike the real metal) and N₂ molecules.", "Our list of phases has no other structure of this formula, so none was compared.", "r²SCAN leaves the 4f electron of trivalent Ce at the Fermi level, which can make an insulator a metal. A partly filled 4f shell has several states in r²SCAN, and a calculation can end in one that is up to 0.1 eV per atom above the lowest.", "A partly filled 5f shell has several states in r²SCAN, and a calculation can end in one that is up to 0.1 eV per atom above the lowest, with another gap and another ranking of the magnetic orders. In our tests, r²SCAN's volumes for metals with moments on plutonium ran from 6% too small to 10% too large.", "The moments on plutonium are the spins alone, without the orbital moment, which opposes the spin and is usually as large or larger. The real moments on plutonium, and their order, may be quite different, and in many such metals they vanish. With five 5f electrons plutonium's real moment is about 1 μB at most, and with six it is zero, so a larger spin here doesn't mean a larger real moment.", "Plutonium has no stable isotope, so this crystal is radioactive.", "Spin–orbit coupling, which is left out, splits the 5f bands of plutonium, and DFT can miss strong correlation in them, so the real states at the Fermi level may be quite different.", "r²SCAN can give a metal moments that are too large, or that the real one lacks, and can choose the wrong order.", "The moment on Ce is the spin alone, without the orbital moment, which opposes the spin and is usually larger."], "caution": "Some of these results are doubtful; see the notes after them.", "values": {"formation_energy_eV_per_atom": -1.563, "energy_above_hull_meV_per_atom": 22, "cohesive_energy_eV_per_atom": 5.62, "band_gap_eV": 0.0, "states_at_fermi_level_per_eV_per_atom": 0.48, "unenhanced_sommerfeld_coefficient_mJ_per_K2_per_mol_of_atoms": 1.13, "density_g_per_cm3": 8.11, "volume_Å3_per_atom": 15.87, "magnetic_order": "ferromagnetic", "kind_of_order_is_decided_in_this_method": false, "net_moment_μB_per_formula_unit": 5.92, "dimensions_of_bonding": 3, "is_polar": false, "nearest_neighbours_Å": {"Ce–N": 2.43, "Pu–N": 2.49, "Ca–N": 2.57}, "neighbours": {"Ca": "6 N (2 at 2.57 and 4 at 2.60 Å) [CaN₆ octahedron, angles 86 to 94°]", "Ce1": "6 N (4 at 2.43 and 2 at 2.45 Å), 6 Ce (4 at 3.55 and 2 at 3.56 Å), 4 Pu at 3.55 Å and 2 Ca at 3.56 Å [CeN₆ octahedron, angles 86 to 94°]", "Ce2": "6 N (2 at 2.53 and 4 at 2.55 Å), 4 Ca at 3.55 Å, 6 Ce (4 at 3.55 and 2 at 3.56 Å) and 2 Pu at 3.56 Å [CeN₆ octahedron, angles 87 to 93°]", "Pu": "6 N at 2.49 Å, 4 Ca at 3.55 Å, 6 Ce (4 at 3.55 and 2 at 3.56 Å) and 2 Pu at 3.56 Å [PuN₆ octahedron, angles 87 to 93°]", "N1": "3 Ce (1 at 2.45 and 2 at 2.55 Å), 2 Pu at 2.49 Å and 1 Ca at 2.57 Å", "N2": "3 Ce (2 at 2.43 and 1 at 2.53 Å), 1 Pu at 2.49 Å and 2 Ca at 2.60 Å"}, "shortest_distances_of_other_pairs_Å": {"Ca–Ca": 3.56}, "lowest_mixture_of_other_formulas": [{"formula": "CaCeN2", "space_group": "R-3m", "share_of_atoms": 0.5, "formation_energy_eV_per_atom": -1.522, "structure_is_by_analogy": true}, {"formula": "CePuN2", "space_group": "R-3m", "share_of_atoms": 0.5, "formation_energy_eV_per_atom": -1.648, "structure_is_by_analogy": true}], "energy_above_that_mixture_meV_per_atom": 22}, "structure": {"cell": {"a": 7.115, "b": 7.115, "c": 10.033}, "sites": [["Ca", "4a", 0, 0, 0], ["Ce", "4b", 0, 0, 0.5], ["Ce", "4c", 0.25, 0.25, 0.25], ["Pu", "4d", 0.25, 0.25, 0.75], ["N", "8h", 0, 0.0058, 0.7443], ["N", "8i", 0.2335, 0.25, 0.5021]], "relaxed_in": "r²SCAN", "before_relaxation": {"source": "a calculated one from the Alexandria database", "space_group": "Imma", "cell": {"a": 7.091, "b": 7.103, "c": 9.986}, "sites": [["Ca", "4a", 0, 0, 0], ["Ce", "4b", 0, 0, 0.5], ["Ce", "4c", 0.25, 0.25, 0.25], ["Pu", "4d", 0.25, 0.25, 0.75], ["N", "8h", 0, 0.006, 0.7461], ["N", "8i", 0.2353, 0.25, 0.5026]]}}, "notes_on_the_results": {"notes": ["Through its 6 N, Ca shares edges with 2 Ca, 6 Ce and 4 Pu, and corners with 6 Ce. Through its 6 N, Ce1 shares edges with 2 Ca, 6 Ce and 4 Pu, and corners with 6 Ca. Through its 6 N, Ce2 shares edges with 4 Ca, 6 Ce and 2 Pu, and corners with 6 Pu. Through its 6 N, Pu shares edges with 4 Ca, 6 Ce and 2 Pu, and corners with 6 Ce.", "The magnetic order is undecided, since the states that were compared may fill their orbitals differently.", "Its bands and formation energy have no values with spin–orbit coupling, since the further runs for that didn't find the crystal's magnetic state again. Those runs have no gap, with the coupling or without it."]}, "run_times": {"relaxation_and_ground_state": ["The learned potential PET-OMat, first guess at the structure, which DFT may not use (16 atoms): 9 s on 4 vCPUs (Intel Xeon).", "r²SCAN single point (16 atoms, 48 k-points, spin-polarised): 2.2 min on 4 vCPUs (Intel Xeon).", "r²SCAN single point, 19 runs (spin-polarised): from 76 s (16 atoms, 192 k-points, light settings) to 8.4 min (32 atoms, 96 k-points, light settings) on 16 vCPUs (Intel Xeon), summing to 76 min.", "r²SCAN single point, 3 runs (32 atoms, spin-polarised): from 8.1 min (192 k-points) to 26 min (200 k-points) on 32 vCPUs (Intel Xeon), summing to 52 min.", "r²SCAN relaxation, 3 runs (16 atoms, spin-polarised): from 3.7 min (144 k-points, 4 steps) to 5.4 min (180 k-points, 6 steps) on 16 vCPUs (Intel Xeon), summing to 13 min.", "r²SCAN relaxation, 2 runs (32 atoms, spin-polarised): 25 min (200 k-points, 2 steps) and 40 min (72 k-points, 8 steps) on 32 vCPUs (Intel Xeon).", "r²SCAN relaxation, with its SCF unconverged (32 atoms, 72 k-points, spin-polarised): 9.8 min on 16 vCPUs (Intel Xeon).", "r²SCAN single point with band energies, 3 runs (16 atoms, 7×7×7 k-mesh, spin-polarised): from 2.6 min (bands at 4 k-points) to 4.8 min (bands at 176 k-points) on 16 vCPUs (Intel Xeon), summing to 12 min.", "r²SCAN single point with density of states (16 atoms, 4×4×4 k-mesh, 8×8×8 k-mesh for the density of states, spin-polarised): 1.9 min on 16 vCPUs (Intel Xeon).", "r²SCAN+SOC single point with density of states (16 atoms, 4×4×4 k-mesh, 8×8×8 k-mesh for the density of states): 8.3 min on 16 vCPUs (Intel Xeon).", "Together these used 94 vCPU-hours."]}}